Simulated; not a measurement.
{"formula": "BaPbSiS4", "space_group": "P2_1/m", "property": "band gap", "method": {"name": "HSE06, without phonons or spin–orbit coupling, but for the values that name the coupling", "program": "dft", "known_error": "In our tests on 56 compounds of Tl, Pb or Bi, HSE06 without spin–orbit coupling missed the measured gap by 0.5 eV on average, and was usually too wide."}, "notes": ["HSE06's band edges were sought on its k-mesh, at points where the ground state's bands lie at or near their edges, and where its own levels pointed to a narrower gap. So a place that symmetry doesn't fix is usually taken from those bands, and is only rough.", "The change that spin–orbit coupling makes to the gap is from HSE06 made self-consistent with it.", "In our tests on 16 gaps under 4 eV, HSE06 with the coupling was 0.2 eV narrower than measured on average, and it can be 1 eV narrower in an ionic crystal.", "Coordinates of k are in the reciprocal axes of the conventional cell."], "structure": {"cell": {"a": 6.553, "b": 6.673, "c": 8.6, "beta": 109.19}, "sites": [["Ba", "2e", 0.2086, 0.25, 0.4233], ["Pb", "2e", 0.274, 0.25, 0.9614], ["Si", "2e", 0.7069, 0.25, 0.7989], ["S", "2e", 0.889, 0.25, 0.054], ["S", "2e", 0.9105, 0.25, 0.6497], ["S", "4f", 0.4996, 0.4982, 0.258]], "relaxed_in": "r²SCAN+rVV10", "starting_structure": "a calculated one from the Alexandria database"}, "values": {"band_gap_eV": 3.38, "gap_type": "indirect", "valence_top_at": "near k = (0.3, 0.28, 0.24)", "conduction_bottom_at": "zone-boundary point k = (0.5, 0, 0)", "least_direct_gap_eV": 3.47, "least_direct_gap_at": "near k = (0.5, 0.08, 0)", "band_gap_with_spin_orbit_eV": 2.98, "gap_type_with_spin_orbit": "indirect, but nearly direct", "least_direct_gap_with_spin_orbit_eV": 3.01}, "ground_state": {"method": "r²SCAN+rVV10", "program": "dft", "energy_above_hull_meV_per_atom": 0, "band_gap_eV": 2.91, "band_gap_with_spin_orbit_eV": 2.54, "magnetic_order": "none"}, "run_times": {"this_property": ["HSE06 single point with band energies, 2 runs (14 atoms): 9 s (12 k-points, bands at 5 k-points) and 13 s (24 k-points, bands at 9 k-points) on 16 vCPUs (AMD EPYC).", "HSE06+SOC single point with band energies (14 atoms, 12 k-points, bands at 5 k-points): 2.1 min on 16 vCPUs (Intel Xeon).", "Together these used 39 vCPU-minutes."]}}